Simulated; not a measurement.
{"formula": "CsMo4O4(P3O10)(P2O7)2", "space_group": "P-1", "property": "orbital make-up of the electronic states", "method": {"name": "r²SCAN+U (U = 2.7 eV on Mo), with Löwdin's projections of the states", "program": "our DFT code", "known_error": "In our tests on eleven compounds of Cr to Ni, VASP's U, which acts on other orbitals than our DFT code's, gave the d states 1 to 9 points more of the valence edge, in one made the lowest empty state another band's, and moved the d states' centre up by up to 0.4 eV and the anion's p down by up to 0.6 in the five where those were compared, while another choice of orbitals often changes a share by 10 to 60% of itself."}, "notes": ["Our DFT code projects the states on free atoms' orbitals, made orthogonal by Löwdin's method, and our own script averages over energy, so counts and shares are approximate.", "A shell's centre is the mean energy of the middle 80% of its filled states, over all its element's atoms, and its marks are the means around their 10% and 90% points. Its count includes its share of the bonds, so a formally empty shell has one too.", "What a shell has below the lowest energy that is counted, as in the 2s bands of N, O and F, is left out, so its count can be short.", "Energies are from the valence-band top, and states are counted down to −12 eV, or −17 for Cs 5p. A shell may have gaps between its marks, so its centre is a mean and needn't be a level. Weight in a distant band can pull a mark far out, and the centre too.", "The U lowers the filled states of the shell that it acts on and raises the empty ones, so these figures depend on its size.", "The shares of the highest filled and the lowest empty state are means over any states that are degenerate with them. Those within 0.3 eV can differ, since a flatter band nearby can outweigh that state.", "The rest of the states lies in shells that aren't named, such as most elements' outer s, or in no orbital, as between the atoms. Most metals' empty p shells aren't projected on, so their neighbours' counts and shares take in part of that weight.", "The empty d shell of Cs isn't projected on, so the other atoms' shares take in part of that weight.", "These states are calculated without spin–orbit coupling, which would split Cs 5p.", "The remaining notes are on the crystal's structure and ground state.", "The gap in r²SCAN+U may be too narrow, but a U on Mo or W can also open a gap in a crystal that is really a metal.", "r²SCAN+U can choose the wrong magnetic order, or give one to a crystal that really has none.", "A U can give moments to a compound with one d electron that really has none, as it does the metal SrVO₃, and VO₂, whose ions really pair."], "caution": "The crystal's structure or ground state is in some doubt; see the notes after the results.", "values": {"filled_shells": {"Cs 5p": {"electrons_per_atom": 6.0, "centre_eV": -6.78, "lower_mark_eV": -7.1, "upper_mark_eV": -5.9}, "Mo 4d": {"electrons_per_atom": 3.5, "centre_eV": -4.47, "lower_mark_eV": -7.6, "upper_mark_eV": -0.7}, "P 3p": {"electrons_per_atom": 1.1, "centre_eV": -6.5, "lower_mark_eV": -9.9, "upper_mark_eV": -3.1}, "O 2p": {"electrons_per_atom": 4.9, "centre_eV": -3.99, "lower_mark_eV": -7.7, "upper_mark_eV": -1.8}}, "shares_within_0.3_eV_of_the_valence_band_top_percent": {"Mo 4d": 48, "O 2p": 46, "P 3p": 2, "the rest": 3}, "shares_within_0.3_eV_of_the_conduction_band_bottom_percent": {"Mo 4d": 59, "O 2p": 34, "P 3p": 2, "the rest": 6}, "shares_of_the_highest_filled_state_percent": {"O 2p": 49, "Mo 4d": 46, "P 3p": 2, "the rest": 3}, "shares_of_the_lowest_empty_state_percent": {"Mo 4d": 59, "O 2p": 33, "P 3p": 2, "the rest": 6}}, "structure": {"cell": {"a": 9.525, "b": 10.787, "c": 12.585, "alpha": 94.43, "beta": 102.72, "gamma": 103.69}, "sites": [["Cs", "2i", 0.019, 0.217, 0.2665], ["Mo", "2i", 0.2546, 0.4837, 0.6193], ["Mo", "2i", 0.2703, 0.4825, 0.1021], ["Mo", "2i", 0.2716, 0.0201, 0.5922], ["Mo", "2i", 0.2734, 0.0086, 0.0949], ["P", "2i", 0.0421, 0.5868, 0.2532], ["P", "2i", 0.0575, 0.689, 0.0444], ["P", "2i", 0.0884, 0.699, 0.4746], ["P", "2i", 0.3735, 0.0557, 0.8588], ["P", "2i", 0.3874, 0.0695, 0.3614], ["P", "2i", 0.4237, 0.2849, 0.757], ["P", "2i", 0.4545, 0.2842, 0.2364], ["O", "2i", 0.0035, 0.6683, 0.1558], ["O", "2i", 0.0794, 0.3315, 0.5389], ["O", "2i", 0.0838, 0.3316, 0.0465], ["O", "2i", 0.0966, 0.4936, 0.7244], ["O", "2i", 0.1173, 0.0658, 0.5958], ["O", "2i", 0.1197, 0.6993, 0.3541], ["O", "2i", 0.1338, 0.0778, 0.0946], ["O", "2i", 0.145, 0.5925, 0.0255], ["O", "2i", 0.1497, 0.8248, 0.0552], ["O", "2i", 0.1504, 0.5147, 0.2308], ["O", "2i", 0.1612, 0.8311, 0.5362], ["O", "2i", 0.1529, 0.5964, 0.526], ["O", "2i", 0.2729, 0.0108, 0.934], ["O", "2i", 0.285, 0.0567, 0.4389], ["O", "2i", 0.3038, 0.9711, 0.7471], ["O", "2i", 0.3081, 0.9805, 0.2538], ["O", "2i", 0.3225, 0.3735, 0.7342], ["O", "2i", 0.3533, 0.3735, 0.212], ["O", "2i", 0.3515, 0.4548, 0.0027], ["O", "2i", 0.358, 0.1985, 0.8415], ["O", "2i", 0.3664, 0.4569, 0.5416], ["O", "2i", 0.3824, 0.6448, 0.721], ["O", "2i", 0.3993, 0.2151, 0.3337], ["O", "2i", 0.418, 0.1932, 0.6563], ["O", "2i", 0.416, 0.6453, 0.1878], ["O", "2i", 0.4345, 0.1808, 0.1413], ["O", "2i", 0.4599, 0.9441, 0.5908], ["O", "2i", 0.4645, 0.9356, 0.0976]], "relaxed_in": "r²SCAN+U (U = 2.7 eV on Mo)", "starting_structure": "a calculated one from the Materials Project"}, "ground_state": {"method": "r²SCAN+U", "program": "our DFT code", "energy_above_hull_meV_per_atom": 0, "magnetic_order": "antiferromagnetic", "kind_of_order_is_decided_in_this_method": false}, "notes_on_the_results": {"notes": ["The highest energy at which Cs 5p holds most of the states is −6.74 eV, with no empty range between that and the next filled states.", "The remaining notes are on the crystal's structure and ground state.", "The magnetic order is undecided, since the lowest states are too close to rank with confidence.", "The gap depends on the order: in r²SCAN+U and on the same k-points, another state, with a net moment of 1.0 μB per formula unit, has a gap that is 0.06 eV narrower.", "The electrons with a U may settle in several states, and this is the lowest that a search found in this cell."]}, "run_times": {"this_property": ["Our DFT code, r²SCAN+U single point with density of states (80 atoms, 3×3×3 k-mesh, 210-point k-mesh for the density of states, spin-polarised): 2.1 h on 16 vCPUs (Intel Xeon)."]}}